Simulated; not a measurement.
{"formula": "Pd3Pt", "space_group": "Cmmm", "property": "orbital make-up of the electronic states", "method": {"name": "r²SCAN, with Löwdin's projections of the states", "program": "our DFT code", "known_error": "In our tests on 61 crystals, our DFT code and VASP agreed within 0.05 eV on a centre and 1 point on a share nine times in ten, but another choice of orbitals often changes a share by 10 to 60% of itself, and typically moves a centre by 0.1 eV, or by 0.3 for an early metal's d and 0.7 for a metal's p."}, "notes": ["Our DFT code projects the states on free atoms' orbitals, made orthogonal by Löwdin's method, and our own script averages over energy, so counts and shares are approximate.", "A shell's centre is the mean energy of the middle 80% of its filled states, over all its element's atoms, and its marks are the means around their 10% and 90% points. Its count includes its share of the bonds, so a formally empty shell has one too.", "Energies are from the Fermi level, and states are counted down to −12 eV. A shell may have gaps between its marks, so its centre is a mean and needn't be a level. Weight in a distant band can pull a mark far out, and the centre too.", "Densities of states are of both spins, and are converged to about 5%, except beside narrow peaks and in dips. Those at the Fermi level are averaged over about 0.1 eV, so beside a steep edge they take in its tail.", "The rest of the states lies in shells that aren't named, such as most elements' outer s, or in no orbital, as between the atoms. Most metals' empty p shells aren't projected on, so their neighbours' counts and shares take in part of that weight.", "These states are calculated without spin–orbit coupling, which would split Pt 5d.", "The remaining notes are on the crystal's structure and ground state.", "The magnetic orders were compared without spin–orbit coupling, which is strong on Pt, and can change which is lowest."], "caution": "The crystal's structure or ground state is in some doubt; see the notes after the results.", "values": {"filled_shells": {"Pd 4d": {"electrons_per_atom": 9.2, "centre_eV": -2.65, "lower_mark_eV": -4.9, "upper_mark_eV": -0.5}, "Pt 5d": {"electrons_per_atom": 8.9, "centre_eV": -3.1, "lower_mark_eV": -5.3, "upper_mark_eV": -0.6}}, "states_at_the_fermi_level_per_eV_per_atom": 1.46, "mean_states_per_eV_per_atom_in_ranges_from_the_fermi_level": {"−1.5 to 0 eV": 1.67, "−0.3 to 0 eV": 1.69, "0 to 0.3 eV": 1.18, "0 to 1.5 eV": 0.5}, "shares_at_the_fermi_level_percent": {"Pd 4d": 72, "Pt 5d": 23, "the rest": 5}, "states_at_the_fermi_level_per_eV_per_atom_of_its_element": {"Pd 4d": 1.39, "Pt 5d": 1.37}}, "structure": {"cell": {"a": 5.54, "b": 7.861, "c": 2.76}, "sites": [["Pd", "2a", 0, 0, 0], ["Pd", "4f", 0.25, 0.25, 0.5], ["Pt", "2b", 0.5, 0, 0]], "relaxed_in": "r²SCAN", "starting_structure": "a calculated one, made by putting other elements into a structure from the Materials Project or the Crystallography Open Database and relaxing it with the learned potential PET-OMat"}, "ground_state": {"method": "r²SCAN", "program": "our DFT code", "energy_above_hull_meV_per_atom": 0, "magnetic_order": "ferromagnetic"}, "notes_on_the_results": {"notes": ["Within 1.5 eV of the Fermi level the density of states, per eV and atom and averaged over about 0.1 eV, is highest (1.99) at −0.40 eV. Within 1.5 eV of the Fermi level it is lowest (0.23) at +1.00 eV.", "The remaining notes are on the crystal's structure and ground state.", "DFT often gives a metal weak moments that the real one lacks, so this one's may not be real."]}, "run_times": {"this_property": ["Our DFT code, r²SCAN single point with density of states (4 atoms, 832 k-points, 5,400-point k-mesh for the density of states, spin-polarised): 26 s on 16 vCPUs (AMD EPYC)."]}}